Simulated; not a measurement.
{"formula": "Mg14NbZn", "space_group": "Amm2", "property": "electric field gradients and quadrupole couplings", "method": {"name": "r²SCAN", "program": "dft", "known_error": "In our tests on 74 crystals, none a known magnet or with a U, 83 quadrupole couplings lay typically 10% from the measured ones, but small ones can be far off, and in four salts with nearly degenerate d orbitals Fe's Mössbauer splittings were mostly 1.6 to 3 times too large."}, "notes": ["The gradients are those of the magnetic state, whose order, uneven filling of the orbitals or slight distortion can give a site a gradient or an asymmetry that the structure's symmetry forbids.", "The remaining notes are on the crystal's structure and ground state.", "r²SCAN can give a metal moments that are too large, or that the real one lacks, and can choose the wrong order."], "caution": "Some of these results are doubtful; see the notes after them.", "values": {"sites": null}, "structure": {"cell": {"a": 10.045, "b": 6.216, "c": 10.924}, "sites": [["Mg", "2a", 0, 0, 0], ["Mg", "2a", 0, 0, 0.5006], ["Mg", "4c", 0.2525, 0, 0.163], ["Mg", "4c", 0.2577, 0, 0.6627], ["Mg", "4d", 0, 0.2488, 0.7516], ["Mg", "4e", 0.5, 0.2463, 0.2528], ["Mg", "8f", 0.26, 0.2472, 0.919], ["Nb", "2b", 0.5, 0, 0.0045], ["Zn", "2b", 0.5, 0, 0.4979]], "relaxed_in": "r²SCAN", "starting_structure": "a calculated one from the Alexandria database"}, "ground_state": {"method": "r²SCAN", "program": "dft", "energy_above_hull_meV_per_atom": 88, "magnetic_order": "antiferromagnetic"}, "notes_on_the_results": {"notes": ["The gradients are for atoms at rest. Vzz is the tensor's principal value of largest size, in 10²¹ V/m², and η its asymmetry. C_Q is the size of eQVzz/h, for ⁹³Nb, which has spin 9/2 and Q = −320 mb (Stone, IAEA, INDC(NDS)-0833, 2021). A site's number counts its element's sites in the structure's order. None is given as a value, since a gradient at Nb didn't settle.", "The gradient at Nb didn't settle, since its Vzz of about +0.43 changes by 0.15 on a coarser mesh of k-points.", "Vzz at other sites: Mg1 +0.39, Mg2 +0.34 (with η = 0.89, so of unsure sign), Mg3 −0.78, Mg4 +0.09, Mg5 +0.24, Mg6 −1.67, Mg7 −0.75, Zn −5.92.", "At another element's site that isn't called unsure, a coarser mesh of k-points may change the gradient by up to a quarter, or by 0.04 × 10²¹ V/m² where it is small."]}, "run_times": {"this_property": ["r²SCAN single point with electric field gradients, 2 runs (32 atoms, spin-polarised): 2.3 min (80 k-points) and 3.8 min (160 k-points) on 16 vCPUs (Intel Xeon)."]}}